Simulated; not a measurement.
{"formula": "CdZn4Se4S", "space_group": "Imm2", "property": "a calculation that gave no result", "of": {"calculation": "a switching path"}, "method": {"name": "a switching path, for the crystal as relaxed in r²SCAN", "program": "The DFT code for the ground state"}, "notes": ["The remaining notes are on the crystal's structure and ground state.", "The gap in r²SCAN is typically 20 to 30% too narrow, by our tests."], "structure": {"cell": {"a": 4.03, "b": 20.11, "c": 5.722}, "sites": [["Cd", "2a", 0, 0, 0], ["Zn", "4d", 0, 0.203, 0.0213], ["Zn", "4d", 0, 0.4007, 0.0198], ["Se", "4d", 0, 0.105, 0.2758], ["Se", "4d", 0, 0.3016, 0.2743], ["S", "2b", 0, 0.5, 0.2309]], "relaxed_in": "r²SCAN", "starting_structure": "a calculated one from the Materials Project"}, "ground_state": {"method": "r²SCAN", "program": "dft", "energy_above_hull_meV_per_atom": 13, "magnetic_order": "none"}, "notes_on_the_results": {"notes": ["The polarisation would be the change from a reference, a non-polar structure halfway to the reversed crystal, and each one that DFT was given couldn't be relaxed, or changed too far as it relaxed. The search found only far references, which take a large shear, or a shift of over 1.2 Å for some atom or 0.56 Å as a root mean square. A real crystal may well not switch by so long a route. Of four far references that were found, DFT was given only the one that a learned potential, PET-OMat, chose after relaxing each itself. No value here is the potential's."]}, "run_times": {"this_calculation": ["The learned potential PET-OMat, screening of polarisation-switching paths (10 atoms, 4 paths): 17 s on 4 vCPUs (AMD EPYC).", "r²SCAN relaxation (10 atoms, 40 k-points, 22 steps): 73 s on 4 vCPUs (AMD EPYC).", "r²SCAN relaxation, 2 runs (10 atoms): 27 s (162 k-points, 7 steps) and 28 s (320 k-points, 5 steps) on 16 vCPUs (AMD EPYC).", "Together these used 21 vCPU-minutes."]}}